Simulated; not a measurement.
{"formula": "PtSn6Sb", "space_group": "C2/m", "property": "Mössbauer parameters", "of": {"nucleus": "121Sb"}, "method": {"name": "r²SCAN", "program": "dft", "known_error": "In our tests its isomer shifts missed 16 measured ones by 0.5 mm/s on average, and its quadrupole couplings missed 83 measured ones of various elements, three of them Sb's, by 10% in the median."}, "notes": ["The parameters are for atoms at rest. Velocities are for the γ ray of 37.13 keV. The coupling is eQVzz, for the ground level's tabulated quadrupole moment Q of −543 mb (Stone, IAEA, INDC(NDS)-0833, 2021).", "The isomer shift is against InSb, from the density at the nucleus by a straight line that is fitted to the measured shifts of 16 sites. In our tests that line put InSb itself at +0.47 mm/s, and not at zero. How well it ranks similar crystals hasn't been tested.", "Spin–orbit coupling is left out, which can move the gradients at and beside Pt, Sn and Sb. In our tests it moved some heavy elements' by next to nothing, and Bi's in Bi₂Se₃ by over half.", "Where the asymmetry is near 1, the signs and Vzz's axis say little.", "The remaining notes are on the crystal's structure and ground state.", "r²SCAN puts grey tin, the reference for Sn, about 0.1 eV per atom too far below white tin, the metal (against the real difference in Mehl et al., arXiv:2010.07168). So a metal's formation energy can be about 0.1 eV too high for each Sn atom, as our fit to measured intermetallics also finds, with a wide scatter. That changes its energy above the hull only where elemental Sn is a competing phase."], "structure": {"cell": {"a": 13.952, "b": 9.72, "c": 9.802, "beta": 134.32}, "sites": [["Pt", "4e", 0.25, 0.25, 0], ["Sn", "4i", 0.1151, 0, 0.4805], ["Sn", "4i", 0.1843, 0, 0.8382], ["Sn", "8j", 0.0235, 0.3497, 0.6717], ["Sn", "8j", 0.1443, 0.1511, 0.123], ["Sb", "4f", 0.25, 0.25, 0.5]], "relaxed_in": "r²SCAN", "starting_structure": "a calculated one from the Alexandria database"}, "values": {"sites": {"Sb": {"isomer_shift_mm_per_s": -1.14, "quadrupole_coupling_mm_per_s": 3.24, "Vzz_1e21_V_per_m2": -7.38, "asymmetry": 0.96, "Vzz_axis": "at 54° to its shortest bond (to Sn)"}}}, "ground_state": {"method": "r²SCAN", "program": "dft", "energy_above_hull_meV_per_atom": 120, "magnetic_order": "none"}, "notes_on_the_results": {"notes": ["By Löwdin's projections, Sb's valence shell holds 1.63 s and 3.34 p electrons, of which the p orbital along the axis of Vzz holds 1.17 electrons, and the two across it 1.08 each on average. These counts move charge from anions to cations, so they compare only between sites with like neighbours, and to about 0.03 electron. In our tests an imbalance of under 0.2 electron followed the gradient poorly. In a few test crystals an s electron was worth about −19 mm/s of shift, and a p electron +1."]}, "run_times": {"this_property": ["r²SCAN single point with electric field gradients, 2 runs (16 atoms): 18 s (192 k-points) and 55 s (448 k-points) on 16 vCPUs (Intel Xeon).", "r²SCAN single point (16 atoms, 192 k-points): 34 s on 16 vCPUs (Intel Xeon).", "Together these used 29 vCPU-minutes."]}}